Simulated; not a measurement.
{"material": "amorphous Al₅₃Si₄₇ oxide", "nominal_atomic_percent": {"Al": 19.38, "O": 63.44, "Si": 17.18}, "how_its_cells_were_made": "The learned potential PET-MAD-S 1.6 cooled 6 melts of about 101 atoms (starting temperature 3800 to 4300 K) at 85 to 94 K/ps, with its pressure corrected to DFT's, to 45% of their starting temperature, and then to 300 K in a few ps. VASP, in r²SCAN+rVV10 without spin, then relaxed each glass's atoms and volume at 0 K. Springs kept the hot anions from pairing. So fast a quench leaves more disorder than a real glass has, and the composition may really crystallise or unmix.", "cell": "Number 4 of 6. One cell's values scatter about the glass's.", "atoms_in_the_cell": {"Al": 20, "O": 64, "Si": 17}, "structure": {"method": "A learned potential's quench, last relaxed in r²SCAN+rVV10 by our DFT code.", "cubic_cell_side_angstrom": 10.773, "positions_angstrom": {"Al": [[6.98, 0.04, 4.94], [8.75, 0.24, 2.18], [10.49, 5.02, 3.9], [10.34, 8.32, 3.71], [1.37, 4.13, 10.41], [6.91, 4.77, 4.21], [0.47, 4.06, 7.27], [10.44, 9.43, 0.8], [4.97, 6.74, 4.39], [1.86, 10.66, 4.84], [0.94, 8.22, 6.4], [1.66, 2.45, 3.67], [4.67, 3.75, 3.15], [8.28, 3.26, 8.67], [3.24, 2.98, 5.74], [2.75, 10.54, 1.53], [6.65, 2.4, 2.07], [9.92, 5.55, 9.82], [3.46, 9.8, 7.34], [0.04, 10.29, 7.61]], "O": [[0.75, 2.39, 10.57], [3.83, 6.02, 5.46], [0.69, 2.41, 7.9], [3.11, 7.43, 10.0], [1.98, 1.74, 2.04], [4.03, 0.14, 0.43], [4.88, 2.98, 1.54], [0.64, 3.77, 3.24], [6.71, 6.59, 4.91], [6.39, 0.22, 9.86], [5.67, 7.14, 9.46], [5.36, 5.36, 3.35], [3.04, 4.11, 10.7], [4.07, 0.09, 8.51], [2.3, 6.31, 1.5], [7.19, 0.83, 1.83], [9.93, 1.51, 1.79], [5.7, 4.51, 10.42], [6.81, 8.8, 0.38], [2.21, 1.64, 5.32], [9.95, 0.26, 6.35], [0.89, 8.91, 4.76], [8.56, 0.34, 4.07], [8.02, 7.24, 7.07], [9.83, 9.44, 2.48], [2.69, 8.81, 1.47], [8.12, 9.31, 8.81], [4.82, 3.02, 6.3], [0.15, 5.22, 0.57], [7.57, 3.7, 1.38], [3.76, 5.74, 8.11], [6.89, 1.29, 6.11], [6.28, 3.11, 3.65], [8.38, 4.61, 9.87], [3.23, 3.4, 3.99], [4.06, 8.23, 7.63], [8.71, 4.8, 4.17], [10.25, 8.59, 7.43], [0.41, 0.79, 4.09], [7.08, 9.18, 5.53], [0.18, 0.15, 9.17], [4.82, 7.19, 1.18], [7.27, 3.96, 5.85], [10.56, 4.81, 5.69], [0.2, 7.8, 0.62], [6.72, 2.94, 8.15], [7.25, 6.29, 0.71], [4.65, 2.21, 9.79], [9.15, 7.68, 4.76], [2.24, 4.22, 6.63], [0.99, 10.65, 0.85], [9.47, 2.54, 5.17], [9.37, 7.06, 9.34], [1.65, 9.75, 7.09], [9.21, 2.04, 9.4], [5.55, 0.04, 3.96], [1.61, 6.72, 6.77], [8.91, 10.23, 0.32], [9.28, 3.95, 7.39], [2.98, 10.5, 3.34], [0.06, 6.6, 2.98], [4.54, 8.31, 3.86], [3.54, 10.07, 5.6], [0.52, 4.79, 8.96]], "Si": [[7.19, 4.74, 0.25], [9.0, 3.99, 5.72], [4.3, 9.86, 4.14], [0.7, 6.53, 1.45], [3.26, 7.49, 0.85], [4.51, 3.45, 10.76], [6.12, 7.36, 0.24], [7.53, 9.92, 10.23], [8.87, 8.02, 8.18], [9.81, 1.0, 4.94], [4.78, 0.59, 9.86], [7.73, 7.73, 5.53], [4.18, 7.15, 8.8], [10.74, 1.74, 9.16], [0.61, 1.45, 1.22], [2.91, 5.76, 6.72], [6.35, 2.7, 6.61]]}}, "density": {"method": "The volume that VASP's r²SCAN+rVV10 gave after the learned potential's quench.", "known_error": "It was 4% from the measured density (root mean square) in 45 oxide glasses and dense films.", "g_per_cm3": 2.71}, "thermal_conductivity": {"method": "Calculated by the harmonic theory of Allen and Feldman, in r²SCAN+rVV10 without spin, by our plane-wave PAW DFT code. That relaxed the cell's atoms again at its volume, to 0.003 eV/Å, and found its force constants by perturbation theory, at 500 eV and Γ. They were interpolated to 4×4×4 wavevectors, with the long-ranged forces of the Born charges. A mode's diffusivity sums its couplings to the others by the heat flux, and we gave that sum's delta function a Gaussian's standard deviation of 1.5 meV, which is four spacings of the lower half of the modes. The modes have Bose–Einstein statistics, and the structure is frozen at every temperature. Anharmonicity, the long free paths of sound waves, any electrons' heat and a film's interfaces are left out.", "known_error": "It usually reads low, and it failed its check on films. For about 55 bulk oxide glasses at room temperature, it gave a median 0.8 of the measured value, and 0.65 to 1.1 for eight in ten. About a quarter of those were measured as diffusivities, which we multiplied by our own heat capacities. For 19 oxide and nitride films the median was 0.8 too, but that range was 0.5 to 1.6, and it predicted the changes between one laboratory's films no better than assuming none. In–Zn and In–Ga–Zn oxides read 0.45 to 0.75, and no oxide of Hf or Zr could be checked. Other temperatures are nearly unchecked, and the cold values can be much lower still, as Si₃N₄'s was at 100 K.", "at_300_k_w_per_m_k": 1.08, "along_x_y_and_z_at_300_k_w_per_m_k": [1.19, 1.04, 1.02], "by_temperature_w_per_m_k": {"100 K": 0.483, "150 K": 0.707, "200 K": 0.871, "250 K": 0.992, "300 K": 1.08, "400 K": 1.2, "500 K": 1.27, "600 K": 1.32}}, "dielectric_response": {"method": "Perturbation theory in r²SCAN+rVV10 by our DFT code, on a shifted 2×2×2 mesh, with the ions' part from the harmonic modes at Γ. One soft mode can dominate that part in a cell.", "known_error": "These weren't themselves checked against measurements. In 356 oxide cells both constants were a median 2% above those of a method in VASP, whose static constant erred by about 25% against measured oxides. That one was 1.6 to 1.8 times too high for five of nine films with much La or Zr, and only 0.4 to 0.6 of the four highest measured constants, those of Nb₂O₅, SrTa₂O₆, LaLuO₃ and a bismuth borate.", "electronic_dielectric_constant": 2.5, "static_dielectric_constant": 6.0, "mean_born_charges_e": {"Al": 2.73, "O": -1.7, "Si": 3.19}}, "run_times": ["r²SCAN+rVV10 relaxation, perturbation theory with a field and Allen–Feldman sums in our DFT code (101 atoms): 333 s on 16 vCPUs (AMD EPYC)."]}